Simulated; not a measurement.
{"series": "Permittivity and gap: perovskite SrMO₃, as a (001) film at +2% biaxial strain", "what_changes": "M", "about": "These values are gathered from the members' own records, and the series may have further members that aren't given here. A pair of members is compared in the methods that have both. The methods disagree on it if two put it in opposite orders, each by more than any stated margin, and it's otherwise too close to tell if one is within that margin. Signs are counted likewise. A percentage is null where the mean size is within the margin. Agreement between methods doesn't show that they're right.", "quantities": [{"quantity": "1000 over the static permittivity normal to the film", "methods_and_checks": [{"for": ["Hf", "Sn", "Zr"], "about": "DFT in VASP at 0 K, in small ordered cells, from structures that the learned potential PET-MAD proposed. Each functional has its own relaxations. A ferroelectric cell's permittivity is that of one frozen domain. So a dopant or strain that makes it more polar can lower it here, and yet raise it at room temperature, by bringing the Curie point nearer. No such permittivity has a check against measurements. Of the checks against measurements that bear on such cells, r²SCAN+rVV10 passed 2 and missed 1, as the members' records say."}, {"for": ["Ti"], "about": "DFT in VASP at 0 K, in small ordered cells, from structures that the learned potential PET-MAD proposed. Each functional has its own relaxations. A ferroelectric cell's permittivity is that of one frozen domain. So a dopant or strain that makes it more polar can lower it here, and yet raise it at room temperature, by bringing the Curie point nearer. No such permittivity has a check against measurements. Of the checks against measurements that bear on such cells, r²SCAN+rVV10 passed 2 and missed 3, as the members' records say. Undoped SrTiO₃ is slightly ferroelectric here in r²SCAN+rVV10 and PBEsol, but not in the LDA, so a change that undoes this can raise its permittivity. The real crystal isn't polar even when cold, because of its ions' quantum motion, which is left out here."}], "members": [{"member": "Hf", "r²SCAN+rVV10": 38.8, "PBEsol": 35.4, "LDA": 38.2}, {"member": "Sn", "r²SCAN+rVV10": 64.4, "PBEsol": 58.3, "LDA": 62.5}, {"member": "Ti", "note": "By formal charges, its ions' shifts give a polarisation in µC/cm² of 24.1 in r²SCAN+rVV10, 26.2 in PBEsol and 22.6 in the LDA. Its own record lists a doubt.", "r²SCAN+rVV10": 10.3, "PBEsol": 9.5, "LDA": 11.1}, {"member": "Zr", "r²SCAN+rVV10": 31.3, "PBEsol": 28.9, "LDA": 32.5}], "agreement": {"margin": 0.6, "all methods": {"on_each_member's_sign": {"agree": 4, "disagree": 0}, "on_each_pair's_order": {"agree": 6, "disagree": 0}}, "PBEsol against r²SCAN+rVV10": {"on_each_member's_sign": {"agree": 4, "disagree": 0}, "on_each_pair's_order": {"agree": 6, "disagree": 0}, "mean_difference": -3.18, "mean_absolute_difference_as_percent_of_the_mean_size": 8.8, "mean_absolute_difference_in_changes_between_members_as_percent_of_their_mean_size": 10.0}, "LDA against r²SCAN+rVV10": {"on_each_member's_sign": {"agree": 4, "disagree": 0}, "on_each_pair's_order": {"agree": 6, "disagree": 0}, "mean_difference": -0.125, "mean_absolute_difference_as_percent_of_the_mean_size": 3.1, "mean_absolute_difference_in_changes_between_members_as_percent_of_their_mean_size": 6.3}}}, {"quantity": "1000 over the mean static permittivity", "methods_and_checks": [{"for": ["Hf", "Sn", "Zr"], "about": "DFT in VASP at 0 K, in small ordered cells, from structures that the learned potential PET-MAD proposed. Each functional has its own relaxations. A ferroelectric cell's permittivity is that of one frozen domain. So a dopant or strain that makes it more polar can lower it here, and yet raise it at room temperature, by bringing the Curie point nearer. No such permittivity has a check against measurements. Of the checks against measurements that bear on such cells, r²SCAN+rVV10 passed 2 and missed 1, as the members' records say."}, {"for": ["Ti"], "about": "DFT in VASP at 0 K, in small ordered cells, from structures that the learned potential PET-MAD proposed. Each functional has its own relaxations. A ferroelectric cell's permittivity is that of one frozen domain. So a dopant or strain that makes it more polar can lower it here, and yet raise it at room temperature, by bringing the Curie point nearer. No such permittivity has a check against measurements. Of the checks against measurements that bear on such cells, r²SCAN+rVV10 passed 2 and missed 3, as the members' records say. Undoped SrTiO₃ is slightly ferroelectric here in r²SCAN+rVV10 and PBEsol, but not in the LDA, so a change that undoes this can raise its permittivity. The real crystal isn't polar even when cold, because of its ions' quantum motion, which is left out here."}], "members": [{"member": "Hf", "r²SCAN+rVV10": 29.2, "PBEsol": 26.6, "LDA": 29.9}, {"member": "Sn", "r²SCAN+rVV10": 57.3, "PBEsol": 54.1, "LDA": 58.3}, {"member": "Ti", "note": "By formal charges, its ions' shifts give a polarisation in µC/cm² of 24.1 in r²SCAN+rVV10, 26.2 in PBEsol and 22.6 in the LDA. Its own record lists a doubt.", "r²SCAN+rVV10": 13.0, "PBEsol": 12.8, "LDA": 11.7}, {"member": "Zr", "r²SCAN+rVV10": 23.0, "PBEsol": 21.0, "LDA": 25.2}], "agreement": {"margin": 0.6, "all methods": {"on_each_member's_sign": {"agree": 4, "disagree": 0}, "on_each_pair's_order": {"agree": 6, "disagree": 0}}, "PBEsol against r²SCAN+rVV10": {"on_each_member's_sign": {"agree": 4, "disagree": 0}, "on_each_pair's_order": {"agree": 6, "disagree": 0}, "mean_difference": -2.0, "mean_absolute_difference_as_percent_of_the_mean_size": 6.5, "mean_absolute_difference_in_changes_between_members_as_percent_of_their_mean_size": 6.9}, "LDA against r²SCAN+rVV10": {"on_each_member's_sign": {"agree": 4, "disagree": 0}, "on_each_pair's_order": {"agree": 6, "disagree": 0}, "mean_difference": 0.65, "mean_absolute_difference_as_percent_of_the_mean_size": 4.2, "mean_absolute_difference_in_changes_between_members_as_percent_of_their_mean_size": 7.8}}}, {"quantity": "the permittivity between fields of ±1 MV/cm normal to the film", "methods_and_checks": [{"for": ["Hf", "Sn", "Zr"], "about": "DFT in VASP at 0 K, in small ordered cells, from structures that the learned potential PET-MAD proposed. Each functional has its own relaxations. For such cells it has no check against measurements."}, {"for": ["Ti"], "about": "DFT in VASP at 0 K, in small ordered cells, from structures that the learned potential PET-MAD proposed. Each functional has its own relaxations. Of the checks against measurements that bear on such cells, r²SCAN+rVV10 passed none and missed 1, as the members' records say."}], "members": [{"member": "Hf", "r²SCAN+rVV10": 25.8, "PBEsol": 28.3, "LDA": 26.2}, {"member": "Sn", "r²SCAN+rVV10": 15.7, "PBEsol": 17.0, "LDA": 15.9}, {"member": "Ti", "note": "Its own record lists a doubt.", "r²SCAN+rVV10": 90.6, "PBEsol": 98.7, "LDA": 86.1}, {"member": "Zr", "r²SCAN+rVV10": 32.0, "PBEsol": 34.6, "LDA": 30.7}], "agreement": {"margin": 2.6, "all methods": {"on_each_member's_sign": {"agree": 4, "disagree": 0}, "on_each_pair's_order": {"agree": 6, "disagree": 0}}, "PBEsol against r²SCAN+rVV10": {"on_each_member's_sign": {"agree": 4, "disagree": 0}, "on_each_pair's_order": {"agree": 6, "disagree": 0}, "mean_difference": 3.63, "mean_absolute_difference_as_percent_of_the_mean_size": 8.8, "mean_absolute_difference_in_changes_between_members_as_percent_of_their_mean_size": 8.9}, "LDA against r²SCAN+rVV10": {"on_each_member's_sign": {"agree": 4, "disagree": 0}, "on_each_pair's_order": {"agree": 6, "disagree": 0}, "mean_difference": -1.3, "mean_absolute_difference_as_percent_of_the_mean_size": 3.9, "mean_absolute_difference_in_changes_between_members_as_percent_of_their_mean_size": 7.0}}}, {"quantity": "the gap, in eV", "methods_and_checks": ["DFT in VASP at 0 K, in small ordered cells, from structures that the learned potential PET-MAD proposed. Each functional has its own relaxations, but for the hybrids and any G₀W₀, which are on the r²SCAN+rVV10 structures. Of the checks against measurements that bear on such cells, HSE06 passed 1 and missed none, as the members' records say."], "members": [{"member": "Hf", "r²SCAN+rVV10": 4.61, "PBEsol": 4.03, "LDA": 4.0, "HSE06": 5.69, "dielectric-dependent hybrid": 6.21}, {"member": "Sn", "r²SCAN+rVV10": 2.41, "PBEsol": 1.8, "LDA": 2.04, "HSE06": 3.35, "dielectric-dependent hybrid": 3.8}, {"member": "Ti", "note": "Its own record lists a doubt.", "r²SCAN+rVV10": 2.64, "PBEsol": 2.3, "LDA": 2.22, "HSE06": 3.78, "dielectric-dependent hybrid": 3.81}, {"member": "Zr", "r²SCAN+rVV10": 4.18, "PBEsol": 3.65, "LDA": 3.69, "HSE06": 5.24, "dielectric-dependent hybrid": 5.66}], "agreement": {"margin": 0.02, "all methods": {"on_each_member's_sign": {"agree": 4, "disagree": 0}, "on_each_pair's_order": {"agree": 5, "disagree": 0, "too_close_to_tell": 1}}, "PBEsol against r²SCAN+rVV10": {"on_each_member's_sign": {"agree": 4, "disagree": 0}, "on_each_pair's_order": {"agree": 6, "disagree": 0}, "mean_difference": -0.515, "mean_absolute_difference_as_percent_of_the_mean_size": 14.9, "mean_absolute_difference_in_changes_between_members_as_percent_of_their_mean_size": 10.6}, "LDA against r²SCAN+rVV10": {"on_each_member's_sign": {"agree": 4, "disagree": 0}, "on_each_pair's_order": {"agree": 6, "disagree": 0}, "mean_difference": -0.473, "mean_absolute_difference_as_percent_of_the_mean_size": 13.7, "mean_absolute_difference_in_changes_between_members_as_percent_of_their_mean_size": 9.7}, "HSE06 against r²SCAN+rVV10": {"on_each_member's_sign": {"agree": 4, "disagree": 0}, "on_each_pair's_order": {"agree": 6, "disagree": 0}, "mean_difference": 1.06, "mean_absolute_difference_as_percent_of_the_mean_size": 30.5, "mean_absolute_difference_in_changes_between_members_as_percent_of_their_mean_size": 7.6}, "dielectric-dependent hybrid against r²SCAN+rVV10": {"on_each_member's_sign": {"agree": 4, "disagree": 0}, "on_each_pair's_order": {"agree": 5, "disagree": 0, "too_close_to_tell": 1}, "mean_difference": 1.41, "mean_absolute_difference_as_percent_of_the_mean_size": 40.8, "mean_absolute_difference_in_changes_between_members_as_percent_of_their_mean_size": 17.0}}}]}